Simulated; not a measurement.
{"formula": "Sr2PdMoO6", "space_group": "C2/m", "property": "spin–orbit splittings at the band edges", "method": {"name": "r²SCAN with spin–orbit coupling", "program": "dft", "known_error": "In our tests on 11 semiconductors with no atom heavier than tellurium, r²SCAN's split-off energies were typically 5% under the measured ones (in Carrier and Wei, arXiv:cond-mat/0403409), while its gaps are usually too narrow, and its spin splittings have had only one test against measurement (Sakano et al., arXiv:1205.3005)."}, "notes": ["The bands, and so the gap, were made self-consistent with spin–orbit coupling, with no atom moved.", "The crystal has an inversion, which with time reversal keeps every level twofold, so no band's spins are split.", "Coordinates of k are in the reciprocal axes of the conventional cell.", "The remaining notes are on the crystal's structure and ground state.", "In our tests on compounds of Rh, Ir, Pd, Pt or Au with oxygen or a halogen, the gap in r²SCAN was typically 30 to 50% narrower than HSE06's, which may itself be too wide."], "values": {"r²SCAN_gap_without_the_coupling_eV": 1.19, "r²SCAN_gap_with_the_coupling_eV": 1.19, "valence_top_at": "near k = (0, 0.5, 0.5)", "conduction_bottom_at": "Γ", "valence_spin_splitting_meV": 0, "valence_spin_splitting_coefficient_α_eV_Å": 0, "conduction_spin_splitting_meV": 0, "conduction_spin_splitting_coefficient_α_eV_Å": 0}, "structure": {"cell": {"a": 10.469, "b": 5.418, "c": 5.2, "beta": 112.91}, "sites": [["Sr", "4i", 0.2329, 0, 0.7151], ["Pd", "2a", 0, 0, 0], ["Mo", "2d", 0, 0.5, 0.5], ["O", "4i", 0.3201, 0, 0.2248], ["O", "8j", 0.0637, 0.2497, 0.3089]], "relaxed_in": "r²SCAN", "starting_structure": "a calculated one from the Alexandria database"}, "ground_state": {"method": "r²SCAN", "program": "dft", "energy_above_hull_meV_per_atom": 103, "magnetic_order": "none"}, "notes_on_the_results": {"notes": ["Without the coupling, neither edge is a threefold level that lies clear of the other bands, so no split-off energy is given."]}, "run_times": {"this_property": ["r²SCAN+SOC single point with band energies (10 atoms, 72 k-points, with a search for the band edges over many further k-points): 11 s on 16 vCPUs (AMD EPYC)."]}}